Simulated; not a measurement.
{"formula": "Rb2Sb2OF10", "space_group": "P2_1/c", "property": "electric field gradients and quadrupole couplings", "method": {"name": "r²SCAN", "program": "dft", "known_error": "In our tests on 74 crystals, 83 quadrupole couplings of various elements lay typically 10% from the measured ones, and within 25% four times in five, though small ones can be far off."}, "notes": ["The gradients are for atoms at rest. Vzz is the tensor's principal value of largest size. A coupling is the size of eQVzz/h, for the isotope's tabulated quadrupole moment Q (Stone, IAEA, INDC(NDS)-0833, 2021). A site's number counts its element's sites in the structure's order.", "Spin–orbit coupling is left out, which can move the gradients at and beside Sb. In our tests it moved some heavy elements' by next to nothing, and Bi's in Bi₂Se₃ by over half.", "The remaining notes are on the crystal's structure and ground state.", "The gap of a halide in r²SCAN is typically 25 to 35% too narrow, by our tests."], "caution": "Some of these results are doubtful; see the notes after them.", "values": {"sites": {"Rb1": {"Vzz_1e21_V_per_m2": 2.06, "asymmetry": 0.82, "isotope": "87Rb", "quadrupole_coupling_size_MHz": 6.65, "highest_NQR_line_MHz": 3.67}, "Rb2": {"Vzz_1e21_V_per_m2": -1.43, "asymmetry": 0.79, "isotope": "87Rb", "quadrupole_coupling_size_MHz": 4.63, "highest_NQR_line_MHz": 2.54}, "Sb1": {"Vzz_1e21_V_per_m2": -5.6, "asymmetry": 0.61, "Vzz_axis": "along its bonds to F and O", "isotope": "121Sb", "quadrupole_coupling_size_MHz": 73.6, "highest_NQR_line_MHz": 20.8}, "Sb2": {"Vzz_1e21_V_per_m2": -5.81, "asymmetry": 0.44, "Vzz_axis": "along its bonds to F and O", "isotope": "121Sb", "quadrupole_coupling_size_MHz": 76.2, "highest_NQR_line_MHz": 22.1}, "O": {"Vzz_1e21_V_per_m2": 13.1, "asymmetry": 0.61, "isotope": "17O", "quadrupole_coupling_size_MHz": 8.08, "highest_NQR_line_MHz": 2.28}, "F1": {"Vzz_1e21_V_per_m2": 14.8, "asymmetry": 0.12}, "F2": {"Vzz_1e21_V_per_m2": 14.1, "asymmetry": 0.07}, "F3": {"Vzz_1e21_V_per_m2": 15.1, "asymmetry": 0.08}, "F4": {"Vzz_1e21_V_per_m2": 15.3, "asymmetry": 0.03}, "F5": {"Vzz_1e21_V_per_m2": 14.7, "asymmetry": 0.08}, "F6": {"Vzz_1e21_V_per_m2": 14.3, "asymmetry": 0.08}, "F7": {"Vzz_1e21_V_per_m2": 14.5, "asymmetry": 0.07}, "F8": {"Vzz_1e21_V_per_m2": 15.1, "asymmetry": 0.02}, "F9": {"Vzz_1e21_V_per_m2": 14.7, "asymmetry": 0.06}, "F10": {"Vzz_1e21_V_per_m2": 15.5, "asymmetry": 0.04}}}, "structure": {"cell": {"a": 7.993, "b": 15.183, "c": 10.815, "beta": 129.81}, "sites": [["Rb", "4e", 0.0393, 0.0438, 0.3334], ["Rb", "4e", 0.286, 0.1822, 0.0398], ["Sb", "4e", 0.1619, 0.7411, 0.9426], ["Sb", "4e", 0.4297, 0.5733, 0.6889], ["O", "4e", 0.1985, 0.6578, 0.5656], ["F", "4e", 0.0144, 0.682, 0.0043], ["F", "4e", 0.1111, 0.2107, 0.2391], ["F", "4e", 0.0987, 0.6416, 0.8115], ["F", "4e", 0.2611, 0.5017, 0.717], ["F", "4e", 0.287, 0.7022, 0.3612], ["F", "4e", 0.3155, 0.5044, 0.5014], ["F", "4e", 0.3413, 0.512, 0.1867], ["F", "4e", 0.381, 0.1333, 0.8319], ["F", "4e", 0.44, 0.1323, 0.6124], ["F", "4e", 0.4296, 0.6888, 0.1145]], "relaxed_in": "r²SCAN", "starting_structure": "a calculated one from the Materials Project"}, "ground_state": {"method": "r²SCAN", "program": "dft", "energy_above_hull_meV_per_atom": 0, "magnetic_order": "none"}, "notes_on_the_results": {"notes": ["By Löwdin's projections, Sb1's p orbital along the axis of Vzz holds 0.53 electrons, and the two across it 0.49 each on average; Sb2's p orbital along the axis of Vzz holds 0.53 electrons, and the two across it 0.49 each on average. These counts move charge from anions to cations, so they compare only between sites with like neighbours, and to about 0.03 electron. In our tests an imbalance of under 0.2 electron followed the gradient poorly.", "Where the asymmetry is near 1, Vzz's sign and axis say little."]}, "run_times": {"this_property": ["r²SCAN single point with electric field gradients (60 atoms, 48 k-points): 38 s on 16 vCPUs (AMD EPYC).", "r²SCAN single point (60 atoms, 48 k-points): 67 s on 16 vCPUs (Intel Xeon).", "Together these used 28 vCPU-minutes."]}}